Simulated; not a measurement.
{"formula": "Y4C7", "space_group": "P2_1/c", "property": "point defect", "of": {"defect": "B on C's site", "site": ["C", "4e", 0.3033, 0.6515, 0.243]}, "method": {"name": "HSE06 supercell at one k-point, with the atoms held where r²SCAN left them after a search in PBEsol, and corrected for its size", "program": "VASP 6.6.1, with our DFT code for the band gap and the permittivities, and pydefect 0.10.1 for the correction"}, "notes": ["Only the nearest neighbours are listed, so longer bonds may be left out.", "The remaining notes are on the crystal's structure and ground state.", "In an intermetallic compound, boride, carbide or silicide of a transition metal, the gap in r²SCAN can be too wide as well as too narrow."], "caution": "Some of these results are doubtful; see the notes after them.", "structure": {"cell": {"a": 3.708, "b": 12.607, "c": 13.778, "beta": 98.74}, "sites": [["Y", "4e", 0.1247, 0.0392, 0.3817], ["Y", "4e", 0.1326, 0.1959, 0.7896], ["Y", "4e", 0.2642, 0.7373, 0.4924], ["Y", "4e", 0.3008, 0.015, 0.1077], ["C", "4e", 0.1674, 0.6405, 0.3243], ["C", "4e", 0.2084, 0.1169, 0.95], ["C", "4e", 0.2456, 0.1101, 0.5484], ["C", "4e", 0.3033, 0.6515, 0.243], ["C", "4e", 0.3749, 0.671, 0.1521], ["C", "4e", 0.4099, 0.5837, 0.7714], ["C", "4e", 0.4147, 0.1043, 0.6396]], "relaxed_in": "r²SCAN", "starting_structure": "a calculated one from the Materials Project"}, "values": {"host_band_gap_eV": 1.18, "stable_charges": [3, -1], "further_charges_may_be_stable": true, "transition_levels": [{"charges": "+3/-1", "above_valence_band_eV": 0.05, "below_conduction_band_eV": 1.14}]}, "ground_state": {"method": "r²SCAN", "program": "our DFT code", "energy_above_hull_meV_per_atom": 0, "magnetic_order": "none"}, "notes_on_the_results": {"notes": ["Charges from +3 to −1 were calculated, in a supercell of 132 atoms whose images lie 11.1 Å apart. There, at one mean-value k-point, away from Γ, VASP relaxed 18 defect structures with PBEsol, and then, with r²SCAN, the best at each charge that the defect held. A relaxation stops, often at its first step in the second functional, once it is predicted to gain under 4 meV more in the first or 8 meV in the second, and that gain is counted. One that runs out of steps may have up to 50 meV left. The size correction (after Kumagai and Oba) uses a static permittivity of 27 to 36 by axis. Of three sites it is on the one that is lowest at a charge of −1, by 0.75 and 1.28 eV in PBEsol. Its other charges were started only there, and on another site its levels may differ. Of the seven sites that C has, only three were calculated.", "VASP then ran HSE06 on four of the defect's structures and on the perfect cell, with the atoms held. Those are the states that were stable in r²SCAN or might become so, and the hybrid hasn't tested any other charge. The valence-band top is the perfect cell's highest level, moved by r²SCAN's step from its k-point to the true top, and the gap of 1.2 eV is HSE06's by our DFT code.", "As the Fermi level rises through the gap, the defect's charge goes from +3 to −1. (+3/−1) lies 0.05 eV above the valence-band top and 1.14 eV below the conduction-band bottom. It takes more than one electron at once (negative U), and there the charge +2 lies 0.22 eV higher, +1 lies 0.60 eV higher and 0 lies 0.04 eV higher by a hydrogen-like estimate.", "Counting from the valence-band top, the study from r²SCAN's energies, in the same gap, has (+3/−1) at 0.01 eV.", "At a charge of −1, it has 2 C at 1.42 to 1.45 Å, where C had 2 C at 1.30 to 1.34 Å. At a charge of +3, it has 3 C at 1.51 to 1.54 Å, where C had 2 C at 1.30 to 1.34 Å, and lies 1.3 Å off the site, and one C atom has moved 0.8 Å towards the defect's site.", "That near the valence-band top, and at so high a charge, (+3/−1) may not lie in the gap at all, given the error of the correction for the cell's size."], "on_the_method": {"known_error": "Only two deep acceptors' levels were checked, which were 0.06 and 0.13 eV deeper than measured."}}, "run_times": {"this_property": ["Our DFT code, r²SCAN single point (44 atoms, 16 k-points): 45 s on 4 vCPUs (Intel Xeon Platinum 8259CL).", "Our DFT code, HSE06 single point with band energies (44 atoms, 28 k-points, bands at 6 k-points): 8.2 min on 32 vCPUs (AMD EPYC).", "Our DFT code, r²SCAN single point with band energies (44 atoms, 32 k-points, bands at 4 k-points): 17 s on 16 vCPUs (AMD EPYC).", "Our DFT code, r²SCAN DFPT Γ-point phonons, permittivity and Born charges with their ground state (44 atoms, 40 k-points, further k-points of its own for the field's response): 7.5 min on 16 vCPUs (AMD EPYC).", "pydefect, finite-size charge corrections, 24 runs: 2 to 4 s each on 4 vCPUs, summing to 68 s.", "Its runs, timed or not, include those on the perfect crystal, and the semilocal search for the defect's structures."]}}